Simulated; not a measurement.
{"formula": "K6AgBr5", "space_group": "C2/m", "property": "refractive index and optical absorption", "method": {"name": "r²SCAN+rVV10 by independent particles, moved to HSE06's gap, without excitons, local fields, phonons or spin–orbit coupling", "program": "dft", "known_error": "In our tests on 54 crystals with direct gaps over 1.2 eV, it missed the refractive index measured below the gap by 3% on average, while Abbe numbers were about a quarter too high, and absorption near the edge was often only half the measured."}, "notes": ["The onsets share the error of HSE06's gap. In our tests on 80 compounds of Cu or Ag, HSE06 missed the measured gap by 0.35 eV on average, and was usually too narrow.", "Coordinates of k are in the reciprocal axes of the conventional cell.", "The remaining notes are on the crystal's structure and ground state.", "r²SCAN+rVV10 puts Cu's and Ag's filled d levels too high, so such a compound's gap is typically 1 to 2 eV too narrow, and can close."], "structure": {"cell": {"a": 8.071, "b": 13.977, "c": 8.068, "beta": 109.48}, "sites": [["K", "4i", 0.2561, 0, 0.7464], ["K", "8j", 0.245, 0.3296, 0.7463], ["Ag", "2a", 0, 0, 0], ["Br", "2d", 0, 0.5, 0.5], ["Br", "4g", 0, 0.3332, 0], ["Br", "4h", 0, 0.1647, 0.5]], "relaxed_in": "r²SCAN+rVV10", "starting_structure": "a calculated one from the Alexandria database"}, "values": {"refractive_index_at_long_wavelengths": 1.75, "electronic_permittivity": 3.07, "refractive_index_at_589_nm": 1.85, "birefringence_at_long_wavelengths": 0.002, "birefringence_at_589_nm": 0.004, "abbe_number": 8.9, "onset_of_direct_absorption_at_1_per_μm_eV": 3.38, "onset_above_band_gap_eV": 0.06, "onset_of_direct_absorption_at_10_per_μm_eV": 3.42, "direct_absorption_at_589_nm_per_μm": 0, "efficiency_of_an_ideal_solar_cell_0.5_μm_thick_by_direct_absorption_percent": 1.8}, "ground_state": {"method": "r²SCAN+rVV10", "program": "dft", "energy_above_hull_meV_per_atom": 59, "magnetic_order": "none"}, "notes_on_the_results": {"notes": ["Every transition is moved up by 0.27 eV, which makes the least direct gap 3.38 eV, as in HSE06. The band gap in HSE06 is 3.32 eV, and without phonons nothing is absorbed between the two.", "The transition across r²SCAN+rVV10's least direct gap, at the zone-boundary point k = (0, 0, 0.5), is allowed: its Kane energy 2|p|²/m is 1.97 eV, as a mean over polarisations.", "Up to 10 eV, the mean ε₂, smoothed by 0.1 eV, has 5 peaks, of which the lowest in energy and the most prominent are 4.7 at 3.6 eV, 4.4 at 3.9 eV, 2.3 at 6.3 eV and 3.1 at 8.0 eV."]}, "run_times": {"this_property": ["HSE06 single point with band energies (12 atoms, 18 k-points, bands at 6 k-points): 26 s on 16 vCPUs (Intel Xeon).", "r²SCAN+rVV10 single point with independent-particle optics (12 atoms, 36 k-points, 127 bands, k·p interpolation between the k-points): 53 s on 4 vCPUs (Intel Xeon).", "r²SCAN+rVV10 single point with independent-particle optics (12 atoms, 36 k-points, 1 k-point for the optics, 30 empty bands): 36 s on 4 vCPUs (Intel Xeon).", "Together these used 13 vCPU-minutes."]}}